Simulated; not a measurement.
{"formula": "HfGaAl", "space_group": "Imma", "property": "Bader charges", "method": {"name": "r²SCAN, with Bader's analysis of the density", "program": "our DFT code", "known_error": "In our tests on over 100 crystals, our DFT code's and VASP's mean charges of an element differed by 0.01 e in the median, and by about 0.3 e at most, in perchlorates, where our DFT code's match a calculation with all the electrons."}, "notes": ["A Bader charge is not an oxidation state: in a salt it's usually smaller, and in an alloy it also counts how the atoms share the space.", "Our own script averages the atoms' charges, and gives any maximum of the density on a bond between two like atoms of a non-metal or metalloid to those atoms.", "Electrons between the atoms, as in an electride, count as an atom's unless the density has a maximum there.", "The values leave out spin–orbit coupling."], "structure": {"cell": {"a": 5.23, "b": 5.211, "c": 7.365}, "sites": [["Hf", "4e", 0, 0.25, 0.6215], ["Ga", "4a", 0, 0, 0], ["Al", "4c", 0.25, 0.25, 0.25]], "relaxed_in": "r²SCAN", "starting_structure": "a calculated one from the Alexandria database"}, "values": {"mean_charges_e": {"Hf": 0.92, "Ga": -1.37, "Al": 0.45}, "mean_basin_volumes_Å3": {"Hf": 17.2, "Ga": 20.2, "Al": 12.7}}, "ground_state": {"method": "r²SCAN", "program": "our DFT code", "energy_above_hull_meV_per_atom": 27, "magnetic_order": "none"}, "run_times": {"this_property": ["Our DFT code, r²SCAN single point with Bader charges (6 atoms, 10×10×10 k-mesh): 37 s on 4 vCPUs (Intel Xeon)."]}}